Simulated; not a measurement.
{"formula": "La3Ni8Zn", "space_group": "R3m", "property": "orbital make-up of the electronic states", "method": {"name": "r²SCAN, with Löwdin's projections of the states", "program": "our DFT code", "known_error": "In our tests on 61 crystals, our DFT code and VASP agreed within 0.05 eV on a centre and 1 point on a share nine times in ten, but another choice of orbitals often changes a share by 10 to 60% of itself, and typically moves a centre by 0.1 eV, or by 0.3 for an early metal's d and 0.7 for a metal's p."}, "notes": ["Our DFT code projects the states on free atoms' orbitals, made orthogonal by Löwdin's method, and our own script averages over energy, so counts and shares are approximate.", "A shell's centre is the mean energy of the middle 80% of its filled states, over all its element's atoms, and its marks are the means around their 10% and 90% points. Its count includes its share of the bonds, so a formally empty shell has one too.", "In our tests against measurement (in arXiv:1505.05245 and arXiv:2007.11150), r²SCAN put the d states of Zn and Cd 1.6 to 3.2 eV too high.", "Energies are from the Fermi level, and states are counted down to −12 eV, or −17 for La 5d and Zn 3d. A shell may have gaps between its marks, so its centre is a mean and needn't be a level. Weight in a distant band can pull a mark far out, and the centre too.", "Densities of states are of both spins, and are converged to about 5%, except beside narrow peaks and in dips. Those at the Fermi level are averaged over about 0.1 eV, so beside a steep edge they take in its tail.", "The rest of the states lies in shells that aren't named, such as most elements' outer s, or in no orbital, as between the atoms. Most metals' empty p shells aren't projected on, so their neighbours' counts and shares take in part of that weight.", "The d shell of La is wide enough to take in part of the neighbours' states, so its weight in the filled states and at the Fermi level can be too high.", "The f shell of La is empty in the free atom, so its count is mixed in from other states, and its weight in the filled states and at the Fermi level depends much on the projection."], "structure": {"cell": {"a": 5.039, "c": 24.964}, "sites": [["La", "3a", 0, 0, 0], ["La", "3a", 0, 0, 0.1282], ["La", "3a", 0, 0, 0.5158], ["Ni", "3a", 0, 0, 0.3171], ["Ni", "3a", 0, 0, 0.8186], ["Ni", "9b", 0.1689, 0.8311, 0.3987], ["Ni", "9b", 0.1679, 0.8321, 0.904], ["Zn", "3a", 0, 0, 0.6385]], "relaxed_in": "r²SCAN", "starting_structure": "a calculated one from the Alexandria database"}, "values": {"filled_shells": {"La 5d": {"electrons_per_atom": 2.7, "centre_eV": -2.87, "lower_mark_eV": -5.1, "upper_mark_eV": -0.9}, "La 4f": {"electrons_per_atom": 0.3, "centre_eV": -1.88, "lower_mark_eV": -3.4, "upper_mark_eV": -0.6}, "Ni 3d": {"electrons_per_atom": 8.9, "centre_eV": -1.83, "lower_mark_eV": -3.1, "upper_mark_eV": -0.8}, "Zn 3d": {"electrons_per_atom": 9.9, "centre_eV": -7.44, "lower_mark_eV": -7.5, "upper_mark_eV": -7.4}}, "states_at_the_fermi_level_per_eV_per_atom": 0.52, "mean_states_per_eV_per_atom_in_ranges_from_the_fermi_level": {"−1.5 to 0 eV": 1.75, "−0.3 to 0 eV": 0.58, "0 to 0.3 eV": 0.46, "0 to 1.5 eV": 0.63}, "shares_at_the_fermi_level_percent": {"Ni 3d": 61, "La 5d": 14, "La 4f": 2, "the rest": 23}, "states_at_the_fermi_level_per_eV_per_atom_of_its_element": {"La 5d": 0.29, "La 4f": 0.041, "Ni 3d": 0.48, "Zn 3d": 0.003}}, "ground_state": {"method": "r²SCAN", "program": "our DFT code", "energy_above_hull_meV_per_atom": 37, "magnetic_order": "none"}, "notes_on_the_results": {"notes": ["Within 1.5 eV of the Fermi level the density of states, per eV and atom and averaged over about 0.1 eV, is highest (3.85) at −1.15 eV. It stays above half of that from −2.78 to −0.78 eV, which reaches beyond those 1.5 eV. Within 1.5 eV of the Fermi level it is lowest (0.44) at the upper end of that range."]}, "run_times": {"this_property": ["Our DFT code, r²SCAN single point with density of states (12 atoms, 8×8×8 k-mesh, 15×15×15 k-mesh for the density of states): 84 s on 16 vCPUs (AMD EPYC)."]}}